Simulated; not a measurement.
{"formula": "YFeSn3", "space_group": "Amm2", "property": "orbital make-up of the electronic states", "method": {"name": "r²SCAN, with Löwdin's projections of the states", "program": "our DFT code", "known_error": "In our tests on 61 crystals, our DFT code and VASP agreed within 0.05 eV on a centre and 1 point on a share nine times in ten, but another choice of orbitals often changes a share by 10 to 60% of itself, and typically moves a centre by 0.1 eV, or by 0.3 for an early metal's d and 0.7 for a metal's p."}, "notes": ["Our DFT code projects the states on free atoms' orbitals, made orthogonal by Löwdin's method, and our own script averages over energy, so counts and shares are approximate.", "A shell's centre is the mean energy of the middle 80% of its filled states, over all its element's atoms, and its marks are the means around their 10% and 90% points. Its count includes its share of the bonds, so a formally empty shell has one too.", "Energies are from the Fermi level, and states are counted down to −12 eV, or −17 for Y 4d, Sn 5s and Sn 5p. A shell may have gaps between its marks, so its centre is a mean and needn't be a level. Weight in a distant band can pull a mark far out, and the centre too.", "Densities of states are of both spins, and are converged to about 5%, except beside narrow peaks and in dips. Those at the Fermi level are averaged over about 0.1 eV, so beside a steep edge they take in its tail.", "The rest of the states lies in shells that aren't named, such as most elements' outer s, or in no orbital, as between the atoms. Most metals' empty p shells aren't projected on, so their neighbours' counts and shares take in part of that weight.", "The d shell of Y is wide enough to take in part of the neighbours' states, so its weight in the filled states and at the Fermi level can be too high.", "These states are calculated without spin–orbit coupling, which would split Sn 5p.", "The remaining notes are on the crystal's structure and ground state.", "r²SCAN puts the magnetic metals Cr, Fe and Co too low in energy beside many of their compounds, so one that has been made can seem unstable, most of all where that element is among its competing phases. r²SCAN puts grey tin, the reference for Sn, about 0.1 eV per atom too far below white tin, the metal (against the real difference in Mehl et al., arXiv:2010.07168). So a metal's formation energy can be about 0.1 eV too high for each Sn atom, as our fit to measured intermetallics also finds, with a wide scatter. That changes its energy above the hull only where elemental Sn is a competing phase.", "r²SCAN can give a metal moments that are too large, or that the real one lacks, and can choose the wrong order."], "values": {"filled_shells": {"Y 4d": {"electrons_per_atom": 2.2, "centre_eV": -2.24, "lower_mark_eV": -6.8, "upper_mark_eV": -0.4}, "Fe 3d": {"electrons_per_atom": 6.8, "centre_eV": -2.64, "lower_mark_eV": -4.0, "upper_mark_eV": -0.7}, "Sn 5s": {"electrons_per_atom": 1.5, "centre_eV": -7.42, "lower_mark_eV": -9.9, "upper_mark_eV": -3.2}, "Sn 5p": {"electrons_per_atom": 2.7, "centre_eV": -2.85, "lower_mark_eV": -7.0, "upper_mark_eV": -0.7}}, "states_at_the_fermi_level_per_eV_per_atom": 0.43, "mean_states_per_eV_per_atom_in_ranges_from_the_fermi_level": {"−1.5 to 0 eV": 0.65, "−0.3 to 0 eV": 0.46, "0 to 0.3 eV": 0.44, "0 to 1.5 eV": 0.62}, "shares_at_the_fermi_level_percent": {"Sn 5p": 43, "Fe 3d": 29, "Y 4d": 17, "Sn 5s": 6, "the rest": 5}, "states_at_the_fermi_level_per_eV_per_atom_of_its_element": {"Y 4d": 0.37, "Fe 3d": 0.62, "Sn 5s": 0.04, "Sn 5p": 0.3}}, "structure": {"cell": {"a": 4.478, "b": 4.474, "c": 12.031}, "sites": [["Y", "2a", 0, 0, 0], ["Fe", "2a", 0, 0, 0.3218], ["Sn", "2a", 0, 0, 0.7093], ["Sn", "2b", 0.5, 0, 0.1903], ["Sn", "2b", 0.5, 0, 0.4413]], "relaxed_in": "r²SCAN", "starting_structure": "a guess, made by putting other elements into a known structure and scaling its cell"}, "ground_state": {"method": "r²SCAN", "program": "our DFT code", "energy_above_hull_meV_per_atom": 171, "magnetic_order": "antiferromagnetic"}, "notes_on_the_results": {"notes": ["Within 1.5 eV of the Fermi level the density of states, per eV and atom and averaged over about 0.1 eV, is highest (0.84) at the lower end of that range. Within 1.5 eV of the Fermi level it is lowest (0.42) at +0.10 eV.", "The remaining notes are on the crystal's structure and ground state.", "The crystal's relaxation began in space group I4mm with 5 atoms in the primitive cell, and didn't keep that symmetry."]}, "run_times": {"this_property": ["Our DFT code, r²SCAN single point with density of states (10 atoms, 324 k-points, 2,048-point k-mesh for the density of states, spin-polarised): 5.5 min on 16 vCPUs (Intel Xeon)."]}}